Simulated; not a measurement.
{"formula": "SrAg2F8", "space_group": "I422", "property": "spin–orbit splittings at the band edges", "method": {"name": "r²SCAN with spin–orbit coupling", "program": "dft", "known_error": "In our tests on 11 semiconductors with no atom heavier than tellurium, r²SCAN's split-off energies were typically 5% under the measured ones (in Carrier and Wei, arXiv:cond-mat/0403409), while its gaps are usually too narrow, and its spin splittings have had only one test against measurement (Sakano et al., arXiv:1205.3005)."}, "notes": ["The bands, and so the gap, were made self-consistent with spin–orbit coupling, with no atom moved.", "Coordinates of k are in the reciprocal axes of the conventional cell.", "The remaining notes are on the crystal's structure and ground state.", "In our tests on oxides and fluorides of Cu or Ag that is beyond divalent, the gap in r²SCAN was typically 45 to 65% narrower than HSE06's, which may itself be too wide."], "values": {"r²SCAN_gap_without_the_coupling_eV": 1.97, "r²SCAN_gap_with_the_coupling_eV": 1.96, "valence_top_at": "zone-boundary point k = (0, 0, 1)", "conduction_bottom_at": "zone-boundary point k = (0.5, 0.5, 0)", "valence_spin_splitting_meV": 0, "valence_spin_splitting_coefficient_α_eV_Å": "under 0.05", "conduction_spin_splitting_meV": 0, "conduction_spin_splitting_coefficient_α_eV_Å": "under 0.05"}, "structure": {"cell": {"a": 5.58, "c": 11.258}, "sites": [["Ag", "4d", 0, 0.5, 0.25], ["Sr", "2a", 0, 0, 0], ["F", "16k", 0.1705, 0.3194, 0.8684]], "relaxed_in": "r²SCAN", "starting_structure": "a calculated one, made by putting other elements into a structure from the Materials Project or the Crystallography Open Database and relaxing it with the learned potential PET-OMat"}, "ground_state": {"method": "r²SCAN", "program": "dft", "energy_above_hull_meV_per_atom": 0, "magnetic_order": "none"}, "notes_on_the_results": {"notes": ["Without the coupling, the valence edge at the zone-boundary point k = (0, 0, 1) has three levels within 322 meV. With it, the second pair of levels there lies 188 meV lower than the first, and the third 393 meV lower. The closest fit to one threefold level has a split-off energy of 213 meV. That doesn't count as a value, since levels so far apart may be unrelated, and fit by chance.", "Without the coupling, the conduction edge isn't a threefold level that lies clear of the other bands, so it gets no split-off energy.", "Spins at the valence edge: the band's two branches lie within 1 meV of each other. Near the zone-boundary point k = (0, 0, 1) they have no splitting that is linear in k, or one with a coefficient under 0.05 eV Å.", "Spins at the conduction edge: the band's two branches lie within 1 meV of each other. Near the zone-boundary point k = (0.5, 0.5, 0) they have no splitting that is linear in k, or one with a coefficient under 0.05 eV Å."]}, "run_times": {"this_property": ["r²SCAN+SOC single point with band energies (11 atoms, 75 k-points, with a search for the band edges): 64 s on 16 vCPUs (AMD EPYC)."]}}